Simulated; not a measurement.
{"formula": "HfTi3C2As2", "space_group": "P3m1", "property": "optical response and colour of a metal", "method": {"name": "r²SCAN", "program": "dft", "known_error": "In our tests on 21 metals, its reflectance near 633 nm missed the measured one by 4 percentage points in the median, but by 19 to 28 in copper, TiN and AuAl₂, and in an earlier test by 38 in VN."}, "notes": ["The spectrum is that of independent particles, without local fields or spin–orbit coupling. The free electrons' damping isn't calculated, but taken as 0.1 eV. The transitions between bands are smeared by 0.1 eV, and their lifetimes, which would smooth peaks and dips, are left out.", "A reflectance is a flat surface's at normal incidence, and the colour is that of its mirror reflection in daylight. They and ε are means over polarisations. The film is free-standing and has that mean ε, and the sunlight is AM1.5G. The sphere is far smaller than the wavelength, and a value for a range is a mean over photon energy.", "The lowest plasmon is taken as the first energy at which ε₁ rises through zero with an ε₂ under 2, or under 5 if that zero is sharp. The strongest peak of energy loss can lie far higher. Over 8 eV ε₁ often grazes zero, so the plasmon can be many eV wide, and another zero could have counted. Its energy hasn't been tested against measurement."], "values": {"unscreened_plasma_energy_of_free_electrons_eV": 3.96, "least_unscreened_plasma_energy_over_polarisations_eV": 3.52, "polarisation_of_plasmon_and_onset": "across c", "lowest_plasmon_eV": 20.54, "interband_onset_eV": null, "reflectance_percent": {"450 nm": 45, "550 nm": 45, "633 nm": 46, "650 nm": 46}, "permittivity_at_633_nm": {"ε1": 6.5, "ε2": 17}, "interband_ε2": {"0.5 eV": 40, "0.75 eV": 18, "1 eV": 15, "1.25 eV": 17, "1.5 eV": 18, "2 eV": 16, "3 eV": 15, "5 eV": 11}, "colour_CIELAB": {"L*": 73, "a*": 1, "b*": 0, "C*": 1}, "sunlight_absorbed_by_an_opaque_piece_percent": 50, "daylight_through_a_10_nm_film_percent": 27, "width_of_hyperbolic_range_eV": 0.0, "absorption_of_a_small_sphere_in_water_um2_per_um3": {"400 to 700 nm": 12, "700 to 1350 nm": 6.7}, "mean_interband_ε2_from_800_to_2500_nm": 19}, "structure": {"cell": {"a": 3.278, "c": 11.977}, "sites": [["Hf", "1a", 0, 0, 0], ["Ti", "1a", 0, 0, 0.3129], ["Ti", "1b", "1/3", "2/3", 0.5011], ["Ti", "1b", "1/3", "2/3", 0.8006], ["C", "1c", "2/3", "1/3", 0.4067], ["C", "1c", "2/3", "1/3", 0.8954], ["As", "1a", 0, 0, 0.6507], ["As", "1b", "1/3", "2/3", 0.1641]], "relaxed_in": "r²SCAN", "starting_structure": "a calculated one from the Open Quantum Materials Database"}, "ground_state": {"method": "r²SCAN", "program": "dft", "energy_above_hull_meV_per_atom": 39, "magnetic_order": "none"}, "notes_on_the_results": {"notes": ["The free electrons' plasma energy is 3.96 eV (4.2 across c and 3.5 along c). The plasmon is given for light polarised across c, where the crystal conducts best. That polarisation's ε₁ first rises through zero at 1.19 eV, but with an ε₂ of 17 that is too damped to count as a plasmon. The lowest zero that is sharp, or has little loss, is the plasmon at 20.54 eV.", "For light polarised across c, the ε₂ of the transitions between bands is already over 1 at 0.3 eV, the lowest energy that is looked at, so no onset is given. A clear window, in which it stays under 1 just above the plasmon, is looked for only where the plasmon lies under 5 eV.", "At 633 nm, depending on the polarisation, it reflects 43% across c and 51% along c, a contrast of 8 points.", "The absorption of a small sphere of it in water has no strong, clear peak between 0.5 and 5 eV, but rises to 45 μm² per μm³ by 5 eV. The sphere's plasmon needs ε₁ near −3.5 and a small ε₂.", "From 4.43 eV to 5.01 eV, ε₁ is negative for one polarisation and positive for another, and that is the widest of several such stretches. But to count as hyperbolic it has to be larger in size than ε₂ in both, and no such range is 0.05 eV wide. Within that stretch it comes nearest at 4.79 eV, where ε is −0.80 + 11i across c and 0.98 + 13i along c."]}, "run_times": {"this_property": ["r²SCAN single point with independent-particle optics (8 atoms, 676 k-points, 106 bands, k·p interpolation between the k-points): 76 s on 4 vCPUs (AMD EPYC)."]}}